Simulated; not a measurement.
{"formula": "Ba2Y2O5", "space_group": "P4/mmm", "property": "dielectric response", "method": {"name": "r²SCAN perturbation theory, at 0 K", "program": "dft", "known_error": "In our tests against measurements, in r²SCAN, electronic permittivities of main-group and closed-shell compounds were typically 4% too high (65 crystals)."}, "notes": ["The indices and the reflectance, at normal incidence, hold well below the gap and above the vibrations, and the polarisability is by Clausius and Mossotti's relation. A single permittivity is a mean over directions, and the single index and the reflectance follow from the mean electronic permittivity. The principal indices are listed lowest first, and the birefringence is their spread.", "Tensors have x along a and y in the plane of a and b, and a Born tensor is that of the atom at its site's listed position, with a row for each direction of the field. An element's sites are numbered in the structure's order.", "The listed frequencies are harmonic, at Γ and transverse, with each degenerate set given once, and a negative one is imaginary. Stability away from Γ wasn't calculated.", "The remaining notes are on the crystal's structure and ground state.", "The gap in r²SCAN is typically 20 to 30% too narrow, by our tests."], "caution": "The crystal's structure or ground state is in some doubt; see the notes after the results.", "values": {"static_permittivity": null, "electronic_permittivity": 3.93, "ionic_permittivity": null, "refractive_index": 1.98, "principal_refractive_indices": [1.972, 1.972, 2.0], "birefringence": 0.027, "reflectance_below_the_gap": 0.108, "electronic_polarisability_Å3_per_formula_unit": 19.1, "static_permittivity_tensor": null, "electronic_permittivity_tensor": [[3.89, 0, 0], [0, 3.89, 0], [0, 0, 4.0]], "born_charges_e": [{"site": "Ba1", "mean": 2.67, "tensor": [[2.64, 0, 0], [0, 2.64, 0], [0, 0, 2.72]]}, {"site": "Ba2", "mean": 2.65, "tensor": [[2.4, 0, 0], [0, 2.4, 0], [0, 0, 3.16]]}, {"site": "Y", "mean": 3.61, "tensor": [[3.97, 0, 0], [0, 3.97, 0], [0, 0, 2.9]]}, {"site": "O1", "mean": -2.32, "tensor": [[-1.75, 0, 0], [0, -1.75, 0], [0, 0, -3.47]]}, {"site": "O2", "mean": -2.56, "tensor": [[-3.44, 0, 0], [0, -2.17, 0], [0, 0, -2.05]]}], "infrared_active_frequencies_cm-1": [-58, -25, 115, 140, 164, 234, 239, 463, 696], "permittivity_that_each_adds": null, "other_optical_frequencies_cm-1": [53, 106, 190, 212, 245, 387, 460], "highest_polar_longitudinal_frequency_cm-1": 745}, "structure": {"cell": {"a": 4.388, "c": 8.414}, "sites": [["Ba", "1a", 0, 0, 0], ["Ba", "1b", 0, 0, 0.5], ["Y", "2h", 0.5, 0.5, 0.2504], ["O", "1c", 0.5, 0.5, 0], ["O", "4i", 0, 0.5, 0.2917]], "relaxed_in": "r²SCAN", "starting_structure": "a calculated one from the Open Quantum Materials Database"}, "ground_state": {"method": "r²SCAN", "program": "dft", "energy_above_hull_meV_per_atom": 103, "magnetic_order": "none"}, "notes_on_the_results": {"notes": ["The static permittivity is too unsure to count as a result. A vibration at Γ is imaginary, at 58i cm⁻¹, so in r²SCAN the crystal would distort, unless zero-point motion or heat holds it. The ions' response holds only at a minimum. Moving the atoms along the vibration at 58i cm⁻¹ would lower the space group to P4mm. From the electrons and the real vibrations alone, the static permittivity would be 14.8 in the plane of a and b and 9.86 along c, with a mean of 13.1. That leaves out a polar vibration that came out imaginary or at zero, so a real crystal's value may be far higher for a field along that vibration's dipole.", "The lowest optical vibration's kinetic energy is 59% Ba and 32% O, and the highest one's 94% O.", "By site, the lowest vibration's kinetic energy is 59% Ba1 and 31% O2.", "The structure's symmetry forbids piezoelectricity.", "The remaining notes are on the crystal's structure and ground state.", "Another structure of this formula, one built by analogy in space group Pbam, lies 52 meV per atom below the crystal."]}, "run_times": {"this_property": ["r²SCAN DFPT Γ-point phonons, permittivity and Born charges with their ground state (9 atoms, 100 k-points, further k-points of its own for the field's response): 19 s on 16 vCPUs (AMD EPYC)."]}}